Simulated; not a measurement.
{"formula": "CdCN2", "space_group": "R-3m", "property": "effective masses", "method": {"name": "r²SCAN without spin–orbit coupling or phonons, as the bare bands' conductivity masses, averaged over each edge's carriers at 300 K", "program": "The DFT code and BoltzTraP2 26.3.1", "known_error": "In our tests against HSE06 with spin–orbit coupling, r²SCAN's mean masses were 8% off for the electrons of 12 semiconductors and 13% off for the holes of nine, which were mostly too light."}, "notes": ["A carrier's mass is the harmonic mean over directions.", "The distance to the next band is the least at one k-point, among the states within 0.1 eV of the edge.", "Coordinates of k are in the reciprocal axes of the conventional cell.", "The remaining notes are on the crystal's structure and ground state.", "The gap in r²SCAN is typically 20 to 30% too narrow, by our tests."], "caution": "Some of these results are doubtful; see the notes after them.", "structure": {"cell": {"a": 3.547, "c": 14.548}, "sites": [["Cd", "3a", 0, 0, 0], ["C", "3b", 0, 0, 0.5], ["N", "6c", 0, 0, 0.4156]], "relaxed_in": "r²SCAN", "starting_structure": "a measured one from the Crystallography Open Database"}, "values": {"electron_mass_mₑ": 0.69, "electron_masses_by_direction_mₑ": {"in the ab plane": 0.68, "along c": 0.7}, "electron_density_of_states_mass_mₑ": 0.76, "effective_density_of_conduction_states_at_300_K_per_cm3": 1.6e+19, "conduction_bottom_at": "Γ", "distance_to_the_next_conduction_band_eV": 3.39, "hole_mass_mₑ": 0.85, "hole_masses_by_direction_mₑ": {"in the ab plane": 1.1, "along c": 0.57}, "hole_density_of_states_mass_mₑ": 5.6, "effective_density_of_valence_states_at_300_K_per_cm3": 3.3e+20, "valence_top_at": "zone-boundary point k = (0, 0.5, 1)", "distance_to_the_next_valence_band_eV": 0.0}, "ground_state": {"method": "r²SCAN", "program": "dft", "energy_above_hull_meV_per_atom": 0, "magnetic_order": "none"}, "notes_on_the_results": {"notes": ["The valence band comes within 0.02 eV of its top at Γ too.", "HSE06 puts the conduction bottom at zone-boundary point k = (0.5, 0, 0.5), so the electrons' masses may differ from these."]}, "run_times": {"this_property": ["r²SCAN single point with band energies, 5 runs (4 atoms, 196 k-points): from 3 s (bands at 132 k-points) to 4 s (bands at 320 k-points) on 4 vCPUs (AMD EPYC), summing to 18 s.", "BoltzTraP2, band interpolation and Boltzmann transport (4 atoms, 3 bands, 637 irreducible k-points): 14 s on 4 vCPUs (AMD EPYC).", "Together these used 2.1 vCPU-minutes."]}}